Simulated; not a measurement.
{"formula": "CrN", "space_group": "P6_3/mmc", "property": "refractive index and optical absorption", "method": {"name": "r²SCAN by independent particles, moved to HSE06's gap, without excitons, local fields, phonons or spin–orbit coupling", "program": "dft", "known_error": "We have no test on magnets, and in our tests on 54 other crystals with direct gaps over 1.2 eV, it missed the refractive index measured below the gap by 3% on average."}, "notes": ["In a magnet one shift for all transitions is crude, and those within an ion's own shell, which colour many such crystals, are missing. Its magnetic order, with its orbitals, has less symmetry than the given structure, and so adds to any difference between polarisations. Domains, or warmth, would average that part out.", "HSE06 can open a false gap in a magnetic chalcogenide, pnictide or intermetallic compound of V, Cr, Fe, Co or Ni that is really a metal, or make a real gap far too wide: in one of our tests three times the measured one.", "The onsets share the error of HSE06's gap. In our tests on 44 magnetic insulators of 3d metals, HSE06 missed the measured gap, mostly an edge of absorption, by 0.7 eV on average, and was usually too wide.", "The remaining notes are on the crystal's structure and ground state.", "r²SCAN can choose the wrong magnetic order, or give one to a crystal that really has none."], "caution": "Some of these results are doubtful; see the notes after them.", "structure": {"cell": {"a": 2.863, "c": 4.983}, "sites": [["Cr", "2a", 0, 0, 0], ["N", "2c", "1/3", "2/3", 0.25]], "relaxed_in": "r²SCAN", "starting_structure": "a calculated one from the Open Quantum Materials Database"}, "values": {"refractive_index_at_long_wavelengths": 3.59, "electronic_permittivity": 12.9, "refractive_index_at_589_nm": 4.22, "refractive_index_at_589_nm_by_polarisation": {"across c": 3.82, "along c": 4.92}, "birefringence_at_long_wavelengths": 0.646, "birefringence_at_589_nm": 1.124, "abbe_number": null, "onset_of_direct_absorption_at_1_per_μm_eV": 2.52, "onset_above_band_gap_eV": 0.06, "onset_of_direct_absorption_at_10_per_μm_eV": 2.57, "direct_absorption_at_589_nm_per_μm": 0, "efficiency_of_an_ideal_solar_cell_0.5_μm_thick_by_direct_absorption_percent": 12.1}, "measured": ["Measured on CrN (Fm-3m): electronic permittivity 15 (film, 300 K, far-infrared ellipsometry).", "Measured on CrN (carlsbergite, Fm-3m): refractive index 2.439 (film, at 800 nm, spectroscopic ellipsometry).", "Measured on CrN (Fm-3m): refractive index 1.292 (film, at 193 nm).", "Measured on CrN (Fm-3m): refractive index 1.6 (film, at 248 nm).", "Measured on CrN (Fm-3m): refractive index 2.466 (film, at 564 nm)."], "ground_state": {"method": "r²SCAN", "program": "dft", "energy_above_hull_meV_per_atom": 22, "magnetic_order": "antiferromagnetic"}, "notes_on_the_results": {"notes": ["Every transition is moved up by 1.13 eV, which makes the least direct gap 2.46 eV, as in HSE06. That is also its band gap.", "The transition across r²SCAN's least direct gap is forbidden or nearly so: its Kane energy 2|p|²/m is under 0.01 eV. The first transition at that point whose mean Kane energy is 1 eV or more lies 0.48 eV higher.", "Some polarisation reaches 1 per μm at 2.51 eV, and at 2.59 eV all of them do, a spread of 0.09 eV. By axis, it is first reached at 2.59 eV across c and 2.51 eV along c.", "Up to 9 eV, the mean ε₂, smoothed, has peaks of 19 at 3.2 eV, 14 at 4.6 eV and 11 at 6.9 eV.", "The mean index rises by 1.4365 from 656 to 486 nm, for an Abbe number of 2.2, which doesn't count, since the crystal absorbs at or near those wavelengths.", "Sunlight (AM1.5G) offers 6.7 mA/cm² above the band gap of 2.46 eV, of which a film 500 nm thick on a mirror, with no reflection at its front, absorbs 6.1. With only the radiative loss of a perfect absorber with that gap, a film's efficiency would be 12.1%.", "The order of its spins splits polarisations that the given structure makes alike, so the spread of the onsets is unsure, and the birefringence may owe something to that order.", "The remaining notes are on the crystal's structure and ground state.", "The crystal lies 22 meV per atom above another structure of this formula, a measured one (COD 9016422) in space group Fm-3m.", "A non-collinear magnetic order, of which none was calculated, is likely to be lower.", "In its magnetic order, a distortion strains the crystal by up to 0.7% and shifts atoms by up to 0.06 Å, which is averaged out in the structure that is given.", "Without a U, the gap in r²SCAN of a compound with moments on an open d shell can be several times too narrow."]}, "run_times": {"this_property": ["HSE06 single point with band energies (16 atoms, 54 k-points, bands at 11 k-points, spin-polarised): 34 s on 16 vCPUs (AMD EPYC).", "r²SCAN single point with independent-particle optics, 2 runs (16 atoms, 256 k-points, spin-polarised): 26 s (1 k-point for the optics, 60 empty bands) and 6.5 min (77 empty bands) on 16 vCPUs (AMD EPYC).", "Together these used 2.0 vCPU-hours."]}}